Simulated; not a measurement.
{"material": "Mo2Ni6P3", "space_group": "Pmmn (59)", "method": "Plane-wave PAW DFT in our DFT code, on a perfect, fully ordered crystal, which may really be disordered, or stable only at another pressure or temperature. The main method, r²SCAN, relaxed it at 0 K within its space group, and searched its primitive cell for a lower electronic or magnetic state. Its Fermi surface is in r²SCAN, PBEsol, LAK (the meta-GGA of Lebeda, Aschebrock and Kümmel), HSE06 and r²SCAN with spin–orbit coupling, all from that structure and any moments, with no further search. Spin–orbit coupling is left out unless it's named. The interpolated bands were cut into sheets at a row of energies, for a thermal mean at 295 K, and Chambers's formula was summed over the electrons' semiclassical orbits on them, without magnetic breakdown. Except in any section on phonons, the scattering isn't calculated. Every state is assumed to have either the same mean free path λ or the same relaxation time, whose size then cancels from the weak-field Hall coefficient. In r²SCAN, PBEsol and r²SCAN with spin–orbit coupling the sheets are the program's coarser ones, since the run with the usual ones failed. The Hall tensors for assumed scattering in r²SCAN, PBEsol and r²SCAN with spin–orbit coupling, at 295 K, and any bands' parts of them, come instead from further runs, in which our own code summed the weak-field limit of Chambers's formula over the sheets' triangles, with no orbits. Those sheets were cut at the usual accuracy, though in PBEsol without the program's optional refinement.", "definitions": "The Hall tensor R is that of E = (R B) × J, and is negative for electrons. Its mean is a third of its trace. The Hall density is 1/|eR|, from that mean, and counts the carriers only for a single round pocket. ρλ is the resistivity times an equal path, and its mean is that of the mean conductivity. The Hall mobility is the size of the mean R over the mean resistivity, so in an anisotropic metal it mixes directions. It's left out where the anisotropy is extreme, or puts it above the mobility for every choice of axes. The ballistic conductance is per area of the named plane. x lies along a, y in the plane of a and b, and z at right angles to both.", "tests": "Our tests, as shares of a Hall tensor's largest component (or of 0.5e-10 m³/C, if that is more), for assumed scattering: in the main method, finer meshes and sheets moved about 4,000 metals' tensors at 0 K by a median 0.3%, about one in 100 by over 10%, and the worst by 56%. Our own sum over the triangles stands in for the orbits where the usual sheets failed, where ρλ differs over tenfold between directions, or where the tensors at 0 and 295 K lie very far apart. In PBEsol, VASP with BoltzTraP2 repeated 131 cells of up to 8 atoms within a median 2.5% for equal paths and 5% for equal times, though a tenth were over about 20% off, and the worst 73%. The finer settings moved the mean transverse magnetoresistance at 100 T nm by a median 0.3% of itself and up to 20%, where it's over 0.001%. HSE06's k-mesh is twice as coarse as the others', and neither it nor the phonons' meshes were tested.", "lab_check": "Our Hall coefficients missed their lab check, which was fixed beforehand for equal paths. In 15 nonmagnetic compounds at room temperature, two of them silicides and none an aluminide, the main method's differed from the measured ones by a median 59%, with one sign wrong, and 5 of 14 elements' signs were wrong too. For equal times the compounds' differed by 57%, with no sign wrong. With the phonons' own scattering they differed by 39%, with no sign wrong, in the 14 that gave a value. Most of the measurements are of films or were read off figures, and three doubtful ones were left out. Other studies of three of our worst misses, which we looked for only afterwards, differ from those used by up to tenfold and lie nearer to ours, so these figures may overstate our errors up to twofold.", "doubts": ["Some of these results are doubtful; see the notes after them."], "with_the_phonons'_scattering": "Its phonons weren't calculated, so its stability is unchecked too.", "Hall_coefficient_at_295_K_for_assumed_scattering_1e-10_m3_C": {"r²SCAN": {"equal_mean_free_paths": {"field along a": 4.79, "field along b": 7.19, "field along c": 3.98, "mean": 5.32}, "equal_relaxation_times": {"field along a": 0.344, "field along b": 7.17, "field along c": 2.58, "mean": 3.37}}, "PBEsol": {"equal_mean_free_paths": {"field along a": 4.35, "field along b": 7.46, "field along c": 2.94, "mean": 4.92}, "equal_relaxation_times": {"field along a": 0.815, "field along b": 7.34, "field along c": 2.25, "mean": 3.47}}, "LAK": {"equal_mean_free_paths": {"field along a": 5.96, "field along b": 6.99, "field along c": 5.07, "mean": 6.0}, "equal_relaxation_times": {"field along a": 0.775, "field along b": 7.25, "field along c": 3.6, "mean": 3.88}}, "HSE06": {"equal_mean_free_paths": {"field along a": 5.06, "field along b": 5.9, "field along c": 6.28, "mean": 5.74}, "equal_relaxation_times": {"field along a": -3.0, "field along b": 5.23, "field along c": 3.25, "mean": 1.83}}, "r²SCAN with spin–orbit coupling": {"equal_mean_free_paths": {"field along a": 3.93, "field along b": 7.25, "field along c": 4.28, "mean": 5.15}, "equal_relaxation_times": {"field along a": -1.19, "field along b": 7.69, "field along c": 3.53, "mean": 3.34}}}, "its_mean_for_equal_paths": {"sign": "All 5 methods with a value have it positive, though they share that assumption.", "range_across_methods_1e-10_m3_C": 1.08, "as_percent_of_their_mean_size": 20.0}, "from_that_mean": {"r²SCAN": {"sign": "as of holes", "Hall_density_1e22_per_cm3": 1.17, "Hall_density_per_atom": 0.135, "Hall_mobility_for_each_nm_of_path_cm2_V_s": 2.44}, "PBEsol": {"sign": "as of holes", "Hall_density_1e22_per_cm3": 1.27, "Hall_density_per_atom": 0.146, "Hall_mobility_for_each_nm_of_path_cm2_V_s": 2.27}, "LAK": {"sign": "as of holes", "Hall_density_1e22_per_cm3": 1.04, "Hall_density_per_atom": 0.12, "Hall_mobility_for_each_nm_of_path_cm2_V_s": 2.7}, "HSE06": {"sign": "as of holes", "Hall_density_1e22_per_cm3": 1.09, "Hall_density_per_atom": 0.125, "Hall_mobility_for_each_nm_of_path_cm2_V_s": 2.67}, "r²SCAN with spin–orbit coupling": {"sign": "as of holes", "Hall_density_1e22_per_cm3": 1.21, "Hall_density_per_atom": 0.139, "Hall_mobility_for_each_nm_of_path_cm2_V_s": 2.25}}, "by_band_in_r²SCAN_for_equal_paths": {"about": "The bands near the Fermi level, upwards in energy, but for those with next to no part. Two that a screw axis sticks together on a face of the zone count as one.", "bands": [{"percent_of_the_conductivity": 16.1, "part_of_the_mean_Hall_coefficient_1e-10_m3_C": 3.95}, {"percent_of_the_conductivity": 83.8, "part_of_the_mean_Hall_coefficient_1e-10_m3_C": 1.44}, {"percent_of_the_conductivity": 0.1, "part_of_the_mean_Hall_coefficient_1e-10_m3_C": -0.067}]}, "magnetoresistance": {"about": "The rise of the resistivity in a field, in % and to no finer than 0.001, for equal paths. It depends only on the field times the path. A mean is over fields and currents along x, y and z. These values have no lab check.", "transverse_mean": {"r²SCAN": {"100 T nm": 2.7, "1000 T nm": 57.0}, "PBEsol": {"100 T nm": 2.7, "1000 T nm": 55.0}, "LAK": {"100 T nm": 2.7, "1000 T nm": 59.0}, "HSE06": {"100 T nm": 2.7, "1000 T nm": 61.0}, "r²SCAN with spin–orbit coupling": {"100 T nm": 3.1, "1000 T nm": 72.0}}, "longitudinal_mean": {"r²SCAN": {"100 T nm": 1.2, "1000 T nm": 21.0}, "PBEsol": {"100 T nm": 1.1, "1000 T nm": 21.0}, "LAK": {"100 T nm": 1.2, "1000 T nm": 21.0}, "HSE06": {"100 T nm": 1.3, "1000 T nm": 22.0}, "r²SCAN with spin–orbit coupling": {"100 T nm": 1.0, "1000 T nm": 17.0}}, "in_r²SCAN_at_100_T_nm": {"field along x": {"current along x": 0.81, "current along y": 2.4, "current along z": 2.5}, "field along y": {"current along x": 2.4, "current along y": 1.4, "current along z": 4.1}, "field along z": {"current along x": 1.8, "current along y": 2.8, "current along z": 1.4}}}, "Fermi_surface": {"r²SCAN": {"rho_lambda_1e-16_ohm_m2": {"along a": 16.7, "along b": 28.9, "along c": 23.2, "mean": 21.8}, "mean_speed_1e5_m_s": 1.86, "ballistic_conductance_1e15_S_m2": {"(001)": 0.32, "(100)": 0.402, "(010)": 0.287, "(110)": 0.396, "(101)": 0.387, "(011)": 0.319, "(111)": 0.383}}, "PBEsol": {"rho_lambda_1e-16_ohm_m2": {"along a": 16.5, "along b": 28.7, "along c": 23.2, "mean": 21.6}, "mean_speed_1e5_m_s": 1.76, "ballistic_conductance_1e15_S_m2": {"(001)": 0.321, "(100)": 0.406, "(010)": 0.289, "(110)": 0.4, "(101)": 0.392, "(011)": 0.321, "(111)": 0.388}}, "LAK": {"rho_lambda_1e-16_ohm_m2": {"along a": 17.1, "along b": 29.0, "along c": 24.0, "mean": 22.3}, "mean_speed_1e5_m_s": 1.86, "ballistic_conductance_1e15_S_m2": {"(001)": 0.312, "(100)": 0.395, "(010)": 0.283, "(110)": 0.389, "(101)": 0.379, "(011)": 0.312, "(111)": 0.374}}, "HSE06": {"rho_lambda_1e-16_ohm_m2": {"along a": 17.0, "along b": 26.3, "along c": 23.4, "mean": 21.5}, "mean_speed_1e5_m_s": 2.7, "ballistic_conductance_1e15_S_m2": {"(001)": 0.318, "(100)": 0.4, "(010)": 0.303, "(110)": 0.394, "(101)": 0.385, "(011)": 0.322, "(111)": 0.381}}, "r²SCAN with spin–orbit coupling": {"rho_lambda_1e-16_ohm_m2": {"along a": 17.3, "along b": 31.4, "along c": 24.1, "mean": 22.9}, "mean_speed_1e5_m_s": 1.78, "ballistic_conductance_1e15_S_m2": {"(001)": 0.306, "(100)": 0.385, "(010)": 0.264, "(110)": 0.379, "(101)": 0.373, "(011)": 0.304, "(111)": 0.368}}}, "at_0_K": {"Hall_coefficient_1e-10_m3_C": {"r²SCAN": {"equal_mean_free_paths": {"field along a": 4.21, "field along b": 9.27, "field along c": 3.98, "mean": 5.82}, "equal_relaxation_times": {"field along a": -0.088, "field along b": 8.45, "field along c": 4.47, "mean": 4.28}}}, "largest_change_of_a_component_with_finer_meshes_and_sheets_in_r²SCAN": {"equal_mean_free_paths": {"1e-10_m3_C": 0.028, "percent_of_the_largest_component": 0.3}, "equal_relaxation_times": {"1e-10_m3_C": 0.036, "percent_of_the_largest_component": 0.4}}}, "copper_calculated_likewise": {"Hall_coefficient_at_295_K_1e-10_m3_C": {"with_the_phonons'_scattering": {"r²SCAN": -0.399, "PBEsol": -0.389, "RPBE": -0.477}, "equal_mean_free_paths": {"r²SCAN": -0.357, "PBEsol": -0.358, "LAK": -0.35, "HSE06": -0.375}, "equal_relaxation_times": {"r²SCAN": -0.452, "PBEsol": -0.453, "LAK": -0.444, "HSE06": -0.472}}, "transverse_magnetoresistance_at_100_T_nm_percent": {"r²SCAN": 0.027, "PBEsol": 0.027, "LAK": 0.027, "HSE06": 0.028}}, "structure_in_r²SCAN": {"conventional_cell": {"lengths_A": [3.4897, 12.8387, 5.6484], "angles_deg": [90.0, 90.0, 90.0]}, "primitive_vectors_A": [[3.4897, 0.0, 0.0], [0.0, 12.8387, 0.0], [0.0, 0.0, 5.6484]], "fractional_sites": [["Mo", 0.0, 0.8319, 0.1169], ["Mo", 0.0, 0.1681, 0.1169], ["Mo", 0.5, 0.3319, 0.8831], ["Mo", 0.5, 0.6681, 0.8831], ["Ni", 0.0, 0.0, 0.7249], ["Ni", 0.5, 0.5, 0.2751], ["Ni", 0.0, 0.5, 0.9405], ["Ni", 0.5, 0.0, 0.0595], ["Ni", 0.0, 0.7897, 0.6365], ["Ni", 0.0, 0.2103, 0.6365], ["Ni", 0.5, 0.2897, 0.3635], ["Ni", 0.5, 0.7103, 0.3635], ["Ni", 0.0, 0.4016, 0.5501], ["Ni", 0.0, 0.5984, 0.5501], ["Ni", 0.5, 0.9016, 0.4499], ["Ni", 0.5, 0.0984, 0.4499], ["P", 0.0, 0.0, 0.3252], ["P", 0.5, 0.5, 0.6748], ["P", 0.0, 0.3623, 0.1781], ["P", 0.0, 0.6377, 0.1781], ["P", 0.5, 0.8623, 0.8219], ["P", 0.5, 0.1377, 0.8219]]}, "notes_on_the_results": {"doubts": ["In HSE06 the program warned of a possible lower state, with a gap or unpaired spins, though true metals can get that warning too. None was searched for."]}, "run_times": ["r²SCAN relaxation of the crystal, with a search for lower electronic states, in our DFT code (22 atoms): 1,248 s on 32 vCPUs (Intel Xeon).", "r²SCAN Fermi sheets at 295 K, with their orbits in a magnetic field, in our DFT code, in which at least one calculation stopped for want of memory: 587 s on 16 vCPUs (AMD EPYC 9755).", "r²SCAN Fermi sheets at 295 K, with their orbits in a magnetic field, in our DFT code (22 atoms): 125 s on 16 vCPUs (AMD EPYC 9755).", "r²SCAN Fermi sheets at 0 K, with their orbits in a magnetic field, in our DFT code, 2 runs (22 atoms): 64 to 163 s each on 16 vCPUs (AMD EPYC, AMD EPYC 9755).", "PBEsol Fermi sheets at 295 K, with their orbits in a magnetic field, in our DFT code, in which at least one calculation stopped for want of memory: 370 s on 16 vCPUs (AMD EPYC 9755).", "PBEsol Fermi sheets at 295 K, with their orbits in a magnetic field, in our DFT code (22 atoms): 210 s on 16 vCPUs (Intel Xeon).", "LAK Fermi sheets at 295 K, with their orbits in a magnetic field, in our DFT code (22 atoms): 844 s on 16 vCPUs (AMD EPYC 9755).", "HSE06 Fermi sheets at 295 K, with their orbits in a magnetic field, in our DFT code (22 atoms): 1,823 s on 16 vCPUs (AMD EPYC 9755).", "r²SCAN with spin–orbit coupling Fermi sheets at 295 K, with their orbits in a magnetic field, in our DFT code, in which at least one calculation stopped for want of memory: 1,169 s on 16 vCPUs (AMD EPYC 9755).", "r²SCAN with spin–orbit coupling Fermi sheets at 295 K, with their orbits in a magnetic field, in our DFT code (22 atoms): 145 s on 16 vCPUs (AMD EPYC 9R45).", "r²SCAN Fermi sheets at 295 K, for the sum over their triangles, in our DFT code (22 atoms): 1,390 s on 16 vCPUs (Intel Xeon).", "PBEsol Fermi sheets at 295 K, for the sum over their triangles, in our DFT code (22 atoms): 106 s on 16 vCPUs (AMD EPYC).", "r²SCAN with spin–orbit coupling Fermi sheets at 295 K, for the sum over their triangles, in our DFT code (22 atoms): 251 s on 16 vCPUs (AMD EPYC).", "r²SCAN with spin–orbit coupling Fermi sheets at 295 K, for the sum over their triangles, in our DFT code, in which at least one calculation stopped for want of memory (22 atoms): 476 s on 16 vCPUs (AMD EPYC).", "r²SCAN with spin–orbit coupling Fermi sheets at 295 K, for the sum over their triangles, in our DFT code (22 atoms): 1,815 s on 32 vCPUs (Intel Xeon)."]}